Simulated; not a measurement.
{"formula": "Zr5Al", "space_group": "P-62m", "property": "orbital make-up of the electronic states", "method": {"name": "r²SCAN, with Löwdin's projections of the states", "program": "our DFT code", "known_error": "In our tests on 61 crystals, our DFT code and VASP agreed within 0.05 eV on a centre and 1 point on a share nine times in ten, but another choice of orbitals often changes a share by 10 to 60% of itself, and typically moves a centre by 0.1 eV, or by 0.3 for an early metal's d and 0.7 for a metal's p."}, "notes": ["Our DFT code projects the states on free atoms' orbitals, made orthogonal by Löwdin's method, and our own script averages over energy, so counts and shares are approximate.", "A shell's centre is the mean energy of the middle 80% of its filled states, over all its element's atoms, and its marks are the means around their 10% and 90% points. Its count includes its share of the bonds, so a formally empty shell has one too.", "Energies are from the Fermi level, and states are counted down to −17 eV. A shell may have gaps between its marks, so its centre is a mean and needn't be a level. Weight in a distant band can pull a mark far out, and the centre too.", "Densities of states are of both spins, and are converged to about 5%, except beside narrow peaks and in dips. Those at the Fermi level are averaged over about 0.1 eV, so beside a steep edge they take in its tail.", "The rest of the states lies in shells that aren't named, such as most elements' outer s, or in no orbital, as between the atoms. Most metals' empty p shells aren't projected on, so their neighbours' counts and shares take in part of that weight."], "caution": "The crystal's structure or ground state is in some doubt; see the notes after the results.", "values": {"filled_shells": {"Zr 4d": {"electrons_per_atom": 3.1, "centre_eV": -1.5, "lower_mark_eV": -3.1, "upper_mark_eV": -0.4}, "Al 3p": {"electrons_per_atom": 2.4, "centre_eV": -2.32, "lower_mark_eV": -3.8, "upper_mark_eV": -0.7}}, "states_at_the_fermi_level_per_eV_per_atom": 0.71, "mean_states_per_eV_per_atom_in_ranges_from_the_fermi_level": {"−1.5 to 0 eV": 1.11, "−0.3 to 0 eV": 0.57, "0 to 0.3 eV": 0.87, "0 to 1.5 eV": 1.17}, "shares_at_the_fermi_level_percent": {"Zr 4d": 87, "Al 3p": 5, "the rest": 9}, "states_at_the_fermi_level_per_eV_per_atom_of_its_element": {"Zr 4d": 0.74, "Al 3p": 0.2}}, "structure": {"cell": {"a": 5.494, "c": 5.075}, "sites": [["Zr", "2c", "1/3", "2/3", 0], ["Zr", "3g", 0.3168, 0, 0.5], ["Al", "1a", 0, 0, 0]], "relaxed_in": "r²SCAN", "starting_structure": "a calculated one from the Open Quantum Materials Database"}, "ground_state": {"method": "r²SCAN", "program": "our DFT code", "energy_above_hull_meV_per_atom": 67, "magnetic_order": "none"}, "notes_on_the_results": {"notes": ["Within 1.5 eV of the Fermi level the density of states, per eV and atom and averaged over about 0.1 eV, is highest (1.51) at −0.80 eV. It stays above half of that from −1.58 to −0.33 eV, which reaches beyond those 1.5 eV. Within 1.5 eV of the Fermi level it is lowest (0.49) at −0.25 eV.", "The remaining notes are on the crystal's structure and ground state.", "Another structure of this formula, one from Alexandria in space group Cmmm, lies 31 meV per atom below the crystal."]}, "run_times": {"this_property": ["Our DFT code, r²SCAN single point with density of states (6 atoms, 448 k-points, 2,548-point k-mesh for the density of states): 68 s on 4 vCPUs (Intel Xeon)."]}}